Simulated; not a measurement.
{"formula": "Ag2InAlSe4", "space_group": "I-4", "property": "point defect", "of": {"defect": "N on Se's site"}, "method": {"name": "r²SCAN+rVV10 supercell at one k-point, searched from several starting structures in PBEsol, corrected for its size, and set against HSE06's band edges", "program": "VASP 6.6.1, with our DFT code for the band edges and the permittivity, and pydefect 0.10.1 for the correction", "known_error": "Twenty-four acceptors' levels were 0.26 eV from measured ones on average, and mostly too deep; formation energies were 0.5 eV off for Schottky and Frenkel pairs, nearly all in halides, and a like calculation of neutral oxygen vacancies was 0.8 eV off."}, "notes": ["Charges from +1 to −1 were calculated, in a supercell of 48 atoms whose images lie 11.1 Å apart. There, at one mean-value k-point, away from Γ, VASP relaxed seven defect structures with PBEsol, and then, with r²SCAN+rVV10, the best at each charge that the defect held. A relaxation stops, often at its first step in the second functional, once it is predicted to gain under 4 meV more in the first or 8 meV in the second, and that gain is counted. One that runs out of steps may have up to 50 meV left. The size correction (after Kumagai and Oba) uses a static permittivity of 9.6 to 9.7 by axis.", "N₂ is taken as no richer than at 1000 K and 1 bar, and all else is at 0 K.", "The remaining notes are on the crystal's structure and ground state.", "r²SCAN+rVV10 puts Cu's and Ag's filled d levels too high, so such a compound's gap is typically 0.6 to 1.1 eV too narrow, and can close."], "caution": "Some of these results are doubtful; see the notes after them.", "values": {"host_band_gap_eV": 1.61, "stable_charges": [0, -1], "transition_levels": [{"charges": "0/-1", "above_valence_band_eV": 0.46, "below_conduction_band_eV": 1.15}], "formation_energy_with_fermi_level_at_valence_band_top_eV": {"+1": 3.91, "0": 3.24, "-1": 3.7}, "formation_energy_with_fermi_level_in_mid_gap_eV": 2.89, "growth_for_these_energies": {"favours_the_defect": "most", "chemical_potentials_from_elements_at_0_K_eV": {"N": -1.03, "Se": -0.22}, "in_equilibrium_with": ["N₂ gas at 1000 K and 1 bar", "solid AgInSe₂ from the Materials Project", "solid Ag₂Se from the Materials Project", "solid AlN from the Materials Project"]}, "unpaired_electrons": {"0": 1, "-1": 0}}, "structure": {"cell": {"a": 6.051, "c": 11.316}, "sites": [["Ag", "2a", 0, 0, 0], ["Ag", "2c", 0, 0.5, 0.25], ["In", "2b", 0, 0, 0.5], ["Al", "2d", 0, 0.5, 0.75], ["Se", "8g", 0.2292, 0.2652, 0.632]], "relaxed_in": "r²SCAN+rVV10", "starting_structure": "a calculated one from the Materials Project"}, "ground_state": {"method": "r²SCAN+rVV10", "program": "our DFT code", "energy_above_hull_meV_per_atom": 1, "magnetic_order": "none"}, "notes_on_the_results": {"notes": ["Aligned by the mean electrostatic potential, HSE06's valence-band top lies 0.38 eV below r²SCAN+rVV10's, and its conduction-band bottom 0.21 eV above r²SCAN+rVV10's, whose gap is 1.02 eV with the supercell's settings. Unless it is said below, a deep level stays put while those edges move, so its depth changes by that edge's shift.", "At a charge of −1, it has 1 Al at 1.80 Å, 1 In at 2.10 Å and 2 Ag at 2.23 Å, where Se had 1 Al at 2.39 Å, 1 In at 2.59 Å and 2 Ag at 2.64 Å, and lies 0.3 Å off the site. At a charge of 0, with one unpaired electron and 36% of the atoms' spin on one N and one Ag, it has 1 Al at 1.82 Å, 1 In at 2.13 Å and 2 Ag at 2.22 Å, where Se had 1 Al at 2.39 Å, 1 In at 2.59 Å and 2 Ag at 2.64 Å, and lies 0.3 Å off the site.", "The following capture's numbers are only for information, and aren't settled, since its level may in truth be shallow. At a charge of 0 the defect can capture an electron from the conduction-band bottom, which frees 1.15 eV. The atoms then move, by 2.7 amu^½ Å in mass-weighted distance, and give 0.12 eV to phonons, so the emission peaks at 1.03 eV. Of that relaxation, 0.06 eV is the correction for the cell's size, mostly for the ions' polarisation beyond it. The motion and its forces are only those within the cell. They relax too little within the cell for the phonons' energy to be told from noise, but by a classical estimate the band is 0.19 eV wide at half its height at 300 K. As it came, that energy is 35 meV, for a Huang–Rhys factor of 3.5, which is only for information. The two states' parabolas cross 2.1 eV up, which is the classical barrier to capture without light. Any error in HSE06's gap passes into these energies.", "These further numbers aren't settled. At a charge of 0 the search for a trapped hole found one that is bound by 0.43 eV, but only 23% of it lies on its leading atom. The distortion that traps the hole costs 0.18 eV, so that its light would peak at 1.00 eV.", "At a charge of +1, where it isn't stable, the last carriers may be the band's own, which only so small a cell holds near the defect. The depth of the level (0/−1) is nearly all the valence-band top's move to HSE06's and the size correction, so it may in truth be shallow. Only the nearest neighbours are listed, so longer bonds may be left out."]}, "run_times": {"this_property": ["Our DFT code, r²SCAN single point, 2 runs (8 atoms): 12 s (200 k-points) and 14 s (4×4×4 k-mesh) on 4 vCPUs.", "Our DFT code, r²SCAN single point with band energies, 3 runs (8 atoms): from 7 s (5×5×5 k-mesh, bands at 4 k-points) to 13 s (4×4×4 k-mesh, bands at 3 k-points) on 4 vCPUs, summing to 31 s.", "Our DFT code, HSE06 single point with band energies (8 atoms, 75 k-points, bands at 2 k-points): 43 s on 16 vCPUs (AMD EPYC).", "Our DFT code, r²SCAN DFPT Γ-point phonons, permittivity and Born charges with their ground state (8 atoms, 5×5×5 k-mesh, 8×8×8 k-mesh for the density and further k-points of its own for the field's response): 3.4 min on 4 vCPUs (AMD EPYC).", "pydefect, finite-size charge corrections, 13 runs: 2 to 3 s each on 4 vCPUs, summing to 27 s.", "Its runs, timed or not, include those on the perfect crystal, and any on an element, but not those behind its hull of competing phases."]}}